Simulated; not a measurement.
{"formula": "Pb2WO5", "space_group": "C2/m", "property": "relaxed structure and formation energy", "method": {"name": "r²SCAN", "program": "dft", "known_error": "On oxides and halides in our tests, it missed measured formation enthalpies by 0.07 eV per atom and volumes by 1% on average. Its competing phases and elements may have used any of our builds. Put on one zero, their energies agreed within 0.13 meV per atom in nine of ten, but about one magnetic run in fifty ended in another state."}, "notes": ["A learned potential took the relaxation's first steps, and DFT finished it. No distortion of lower symmetry was looked for, except any that an order of spins or orbitals brings, so the crystal may be unstable against one.", "The values with spin–orbit coupling rest on a further run, with no atom moved. All the others leave it out. In our tests on four compounds of Pb, formation energies lay 0.12 eV per atom below measured enthalpies on average without the coupling, and 0.03 below with it.", "The hull is built from a list of measured and predicted phases of these elements, in the same method. Most of those were relaxed by a learned potential and then loosely by DFT, which in a few left the potential's cell as it was.", "In our tests the cohesive energies of 22 transition metals missed by 0.4 eV per atom on average, and a compound carries its elements' errors in proportion.", "Without spin–orbit coupling, which lowers free atoms of Tl, Pb, Bi and Po, the cohesive energy is too high.", "A label such as Pb1 counts that element's sites, in the structure's order.", "The formation energy is relative to fcc Pb, bcc W and O₂ molecules.", "Our list of phases has no other structure of this formula, so none was compared.", "In a wide-gap oxide of Ti, V, Nb, Ta, Mo or W, the gap in r²SCAN is typically 0 to 15% below the measured edge of absorption, by our tests.", "With spin–orbit coupling a gap in r²SCAN is usually too narrow, so it needn't be nearer the real one than the gap without."], "values": {"formation_energy_eV_per_atom": -1.872, "energy_above_hull_meV_per_atom": 5, "cohesive_energy_eV_per_atom": 5.35, "band_gap_eV": 3.36, "gap_is_direct": false, "least_direct_gap_eV": 3.59, "density_g_per_cm3": 7.98, "volume_Å3_per_atom": 17.65, "magnetic_order": "none", "formation_energy_with_spin_orbit_eV_per_atom": -1.791, "band_gap_with_spin_orbit_eV": 3.24, "least_direct_gap_with_spin_orbit_eV": 3.48, "dimensions_of_bonding": 3, "is_polar": false, "nearest_neighbours_Å": {"W–O": 1.77, "Pb–O": 2.31}, "neighbours": {"Pb1": "5 O (2 at 2.31, 1 at 2.58 and 2 at 2.61 Å)", "Pb2": "5 O (2 at 2.31, 1 at 2.46 and 2 at 2.89 Å) [4 more O at 3.21 to 3.29 Å]", "W": "4 O (2 at 1.77, 1 at 1.78 and 1 at 1.80 Å) [WO₄ tetrahedron]", "O1": "4 Pb at 2.31 Å", "O2 and O3": "1 W at 1.78 to 1.80 Å and 1 Pb at 2.46 to 2.58 Å (W–O–Pb 130 to 180°)", "O4": "1 W at 1.77 Å and 2 Pb at 2.61 and 2.89 Å"}, "shortest_distances_of_other_pairs_Å": {"Pb–Pb": 3.55, "Pb–W": 3.56}, "lowest_mixture_of_other_formulas": [{"formula": "Pb3WO6", "space_group": "Pna2_1", "share_of_atoms": 0.625, "formation_energy_eV_per_atom": -1.753, "structure_is_by_analogy": true}, {"formula": "PbWO4", "space_group": "I4_1/a", "share_of_atoms": 0.375, "formation_energy_eV_per_atom": -2.085, "structure_is_from": "the Materials Project"}], "energy_above_that_mixture_meV_per_atom": 5}, "measured": ["The measured optical gap is 3.9 eV, at an unstated temperature, by ultraviolet and visible reflectance, on a powder, taken here to be of the form with space group C2/m (Jantz et al., Zeitschrift für anorganische und allgemeine Chemie, 2017).", "The measured highest zone-centre phonon that isn't an LO mode is 923 cm⁻¹, by Raman and infrared spectroscopy, on a powder (Jantz et al., Zeitschrift für anorganische und allgemeine Chemie, 2017).", "Measured on Pb2WO5 (C2/c): band gap 3.4 eV (powder, UV/Vis reflectance edge)."], "structure": {"cell": {"a": 14.28, "b": 5.835, "c": 7.381, "beta": 113.32}, "sites": [["Pb", "4i", 0.0111, 0, 0.253], ["Pb", "4i", 0.3649, 0, 0.8864], ["W", "4i", 0.3315, 0, 0.3396], ["O", "4g", 0, 0.2471, 0], ["O", "4i", 0.2008, 0, 0.304], ["O", "4i", 0.411, 0, 0.599], ["O", "8j", 0.1446, 0.2568, 0.7801]], "relaxed_in": "r²SCAN", "before_relaxation": {"source": "a calculated one from the Materials Project", "space_group": "C2/m", "cell": {"a": 14.421, "b": 5.962, "c": 7.542, "beta": 111.76}, "sites": [["Pb", "4i", 0.0062, 0, 0.2451], ["Pb", "4i", 0.3658, 0, 0.888], ["W", "4i", 0.3269, 0, 0.3388], ["O", "4g", 0, 0.2473, 0], ["O", "4i", 0.1952, 0, 0.3036], ["O", "4i", 0.4044, 0, 0.5944], ["O", "8j", 0.1476, 0.2571, 0.7807]]}}, "notes_on_the_results": {"notes": ["Through its 5 O, Pb1 shares edges with 3 Pb, and corners with 2 Pb (Pb–O–Pb 109°) and 3 W. Through its 5 O, Pb2 shares edges with 3 Pb and 1 W, and corners with 2 Pb (Pb–O–Pb 109°) and 1 W. Through its 4 O, W shares an edge with 1 Pb, and corners with 4 Pb.", "The relaxed crystal is itself among the listed phases, one from the Materials Project, and the Materials Project or the COD lists a sample in its space group.", "No moments survive from a start with parallel spins.", "The band gap is indirect, from a point near k = (0.1, 0.48, 0) to the zone-boundary point k = (1, 0, −0.5). The least direct gap lies at the zone-boundary point k = (1, 0, −0.5). Here k is in the reciprocal axes of the conventional cell."]}, "run_times": {"relaxation_and_ground_state": ["r²SCAN single point, 2 runs (16 atoms): 7 s (30 k-points) and 14 s (36 k-points, spin-polarised) on 4 vCPUs (Intel Xeon 6975P-C).", "r²SCAN relaxation (16 atoms, 36 k-points, 8 steps): 25 s on 4 vCPUs (Intel Xeon 6975P-C).", "r²SCAN relaxation (16 atoms, 135 k-points, 2 steps): 9 s on 16 vCPUs (AMD EPYC).", "r²SCAN single point with band energies, 3 runs (16 atoms, 36 k-points): from 5 s (bands at 15 k-points) to 15 s (bands at 90 k-points) on 4 vCPUs (AMD EPYC 9R45), summing to 32 s.", "r²SCAN+SOC single point with band energies (16 atoms, 30 k-points, bands at 12 k-points): 4 s on one H100 GPU.", "r²SCAN+SOC single point with band energies (16 atoms, 30 k-points, with a search for the band edges over many further k-points): 18 s on 16 vCPUs (Intel Xeon).", "Together these used 12 vCPU-minutes and 4 s of an H100."]}}